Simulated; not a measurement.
{"property": "hyperfine couplings of a paramagnetic defect, as ESR and ENDOR would see them", "host": "wurtzite AlN", "formula": "AlN", "defect": "Sb on a site of N", "symbol": "Sb_N", "charge": -1, "spin_S": "1/2", "method": "Every coupling is calculated by DFT, and not measured, in the plane-wave PAW program VASP 6.6.1 (a patched build), with the tensors as in Szász, Hornos, Marsman and Gali (Phys. Rev. B 88, 075202). Each is under its method's name: the screened hybrid HSE06; DD-PBE0, an unscreened hybrid with a share of 1/ε∞ = 0.236 of exact exchange (with ε∞ from r²SCAN in our DFT code); the meta-GGA r²SCAN; or the GGA PBEsol. With less exact exchange a trapped carrier tends to spread further. The cell has 160 sites, on r²SCAN's lattice from our DFT code, with the Γ point alone, a cutoff of 400 eV and the PAW files Al_GW, N and Sb_d_GW. The starting structure and the spin came from an earlier search over sites, shapes and spins, in r²SCAN and HSE06 in our DFT code. HSE06 relaxed it at that spin, aiming at forces under 0.05 eV/Å. Each method was then made self-consistent at that one structure and spin, from HSE06's orbitals. To show the one k-point's error, which is probably smaller in the hybrids, PBEsol was also run on a 2×2×2 Monkhorst–Pack mesh. The contact term includes VASP's perturbative term for the core's polarisation at N, which VASP finds with a GGA's potential in every method. It leaves out the frozen core's polarisation at Al and Sb. The calculation is scalar-relativistic, with no spin–orbit coupling, and so has no g shift and no orbital term. It has no vibrations either. Nuclear spins, moments and abundances are from EasySpin's table, after Stone (IAEA INDC(NDS)-0658 and 0650).", "lab_check": "For nuclei other than transition-metal guests' own, the method passed its check against 73 measured couplings of 45 centres: HSE06's median error in a coupling's size was 7%, with 65 within 30%. DD-PBE0's was 7%, r²SCAN's 10% and PBEsol's 19%. HSE06's median error in 16 measured quadrupole couplings' sizes was 8%, and 58 of 71 centres had the point group of their source's model. Signs weren't checked, and many of the measured values were read from abstracts or from others' tables. Another 8 measured centres have no finished calculation.", "known_error": "In tests in HSE06 on a few centres, the largest coupling of the atom with the most spin changed by up to 7% in a cell twice as large (5 centres, in SiC, AlN, Si₃N₄ and HfO₂), by up to 3% with a higher cutoff and finer grids (9 centres), and by under 1% when relaxed further (10). In the first two of those tests, weaker couplings changed by up to 11% and 6%. All of those were at the Γ point. For five more centres in smaller cells of InGaZnO₄, In₂O₃ and ZnO, three of them at a mean-value point, the higher cutoff and finer grids changed none by over 4%. In narrower gaps the spin reaches further, and the errors are larger: for Se⁺ in Si, in PBEsol, 512 sites on a mesh changed the nearest Si's coupling by about 20%, and a weaker one by over a factor of two. Each PAW file was tested on a few small radicals or free ions, against all-electron X2C in PySCF in the same functional, with the coupling's operator by our own code. Each isotope below has VASP's error in a for the worst test with s-like spin, and for the worst with pure p or d spin, whose a comes from polarisation alone, where there was such a test. Those errors are percentages of the all-electron HSE06 value, and a positive one lies on the side away from zero. With p or d spin, much of r²SCAN's and PBEsol's difference from HSE06 in a is this error in the core's treatment, so b and the atoms' spins compare the functionals more fairly. The field gradients weren't tested in that way. Quadrupole couplings of B, Zn, Ga, Ge and In may be somewhat off. Searching 47 defects again, with three times the random moves, found a state that was over 0.1 eV lower at 5 of their 154 stable charges (3%), all in oxides.", "definitions": "Couplings are for H = S·A·I, with the state's whole spin S, and include the sign of the isotope's magnetic moment. The isotropic part a is the contact term. The axial part b is half of the dipolar principal value of largest size, so an axial tensor has a + 2b along its axis and a − b across it. At g = 2, 28.0 MHz splits a line by 1 mT. Vzz is the electric field gradient's principal value of largest size, and η is |Vxx − Vyy|/|Vzz|. In the methods other than HSE06, b and Vzz are from the principal values whose axes lie nearest to HSE06's. An atom's spin is the net spin, in electrons, of all the space that is nearer to it than to any other atom, so a vacancy's is shared among its neighbours. The parts by angular momentum are those within its PAW sphere, which misses much of a diffuse orbital and can take in some of a neighbour's. Places are in Å from the defect's middle. They and the axes are in the Cartesian frame of the primitive cell below. A small v is a vacancy.", "notes": ["The quadrupole coupling of Al may be somewhat too small, through its PAW file."], "structure_in_HSE06": {"in_words": "One Sb lies on a 4-fold site of N, with 4 Al at 2.36 to 2.41 Å. Of the host's other atoms, these have drawn together: Al–Al from 3.11 to 2.61 Å.", "atoms_as_element_x_y_z_spin": ["Sb 0.00 0.00 0.00 0.00", "Al 1.98 1.03 0.78 0.00", "Al 0.10 -2.23 0.78 0.00", "Al 0.10 -0.05 -2.40 0.00", "Al -1.95 1.13 0.85 0.29"]}, "spin_on_all_atoms_by_element": {"HSE06": {"Al": 0.64, "N": 0.36, "Sb": 0.0}, "DD-PBE0": {"Al": 0.64, "N": 0.36, "Sb": 0.0}, "r²SCAN": {"Al": 0.63, "N": 0.38, "Sb": 0.0}, "PBEsol": {"Al": 0.61, "N": 0.39, "Sb": 0.0}, "PBEsol on the mesh": {"Al": 0.62, "N": 0.38, "Sb": 0.0}}, "isotopes": {"¹²¹Sb": {"I": "5/2", "γ/2π_MHz/T": 10.255, "Q_barn": -0.543, "natural_abundance_percent": 57.21, "tests_on_radicals": {"with s-like spin": {"all_electron_a_in_HSE06_MHz": 2781, "VASP's_error_percent": {"HSE06": 3, "r²SCAN": -2, "PBEsol": 7}}, "with pure p spin": {"all_electron_a_in_HSE06_MHz": -213, "VASP's_error_percent": {"HSE06": 0, "r²SCAN": 128, "PBEsol": -37}}, "VASP's_error_in_b_in_HSE06_percent": 0}}, "²⁷Al": {"I": "5/2", "γ/2π_MHz/T": 11.103, "Q_barn": 0.1466, "natural_abundance_percent": 100.0, "tests_on_radicals": {"with s-like spin": {"all_electron_a_in_HSE06_MHz": 640, "VASP's_error_percent": {"HSE06": -1, "r²SCAN": -5, "PBEsol": 0}}, "with pure p spin": {"all_electron_a_in_HSE06_MHz": -118, "VASP's_error_percent": {"HSE06": 4, "r²SCAN": 11, "PBEsol": -4}}, "VASP's_error_in_b_in_HSE06_percent": 0}}, "¹⁴N": {"I": "1", "γ/2π_MHz/T": 3.078, "Q_barn": 0.02044, "natural_abundance_percent": 99.632, "tests_on_radicals": {"with s-like spin": {"all_electron_a_in_HSE06_MHz": 127, "VASP's_error_percent": {"HSE06": 2, "r²SCAN": 13, "PBEsol": 5}}, "with pure p spin": {"all_electron_a_in_HSE06_MHz": 26.2, "VASP's_error_percent": {"HSE06": 6, "r²SCAN": 67, "PBEsol": 22}}, "VASP's_error_in_b_in_HSE06_percent": 3}}}, "about_the_shells": "No symmetry was imposed on the runs. The approximate point group has those of the crystal's operations that keep the nearby atoms within 0.07 Å (0.2 Å in a flexible network, if its bonds match), and the main spins and their couplings within 15%, in HSE06 or on a mesh if one was run. Spins and tensors are averaged over it, since the supercell and its k-point often have less symmetry than the defect. Where they split like nuclei by more than that, the group found is too low. A shell is the nuclei of one element that lie about as far from the defect's middle and whose principal values match within about 5% of the largest, by symmetry or by chance. Its values are their mean, and its place, neighbours and axis are those of one of them. Only the defect's own atoms, those with the most spin and the most strongly coupled are given, and none that lies nearly as close to the defect's image in the next cell. The values are for one frozen structure, whose spin can be gathered on fewer atoms than ESR finds. A real centre that hops or tunnels between like distortions shows their average, and one on another of the host's sites may differ.", "approximate_point_group": "Cs", "shells": [{"nucleus": "¹²¹Sb", "count": 1, "role": "the defect's own", "place_Å": "0.00 0.00 0.00", "from_the_nearest_atom_with_the_most_spin_Å": 2.41, "neighbours": "4 Al at 2.36 to 2.41 Å", "spin_on_each_atom": {"HSE06": 0.0, "DD-PBE0": 0.0, "r²SCAN": -0.001, "PBEsol": 0.0, "PBEsol on the mesh": 0.0}, "isotropic_a_MHz": {"HSE06": -15.0, "DD-PBE0": -14.8, "r²SCAN": -17.2, "PBEsol": -11.4, "PBEsol on the mesh": -8.81}, "axial_b_MHz": {"HSE06": 0.55, "DD-PBE0": 0.55, "r²SCAN": 0.57, "PBEsol": 0.75, "PBEsol on the mesh": 0.47}, "principal_values_in_HSE06_MHz": [-16.0, -15.1, -13.9], "axis_of_b_in_HSE06": "-0.20 0.12 0.97", "quadrupole_coupling_eQVzz/h_MHz": {"HSE06": -60.1, "DD-PBE0": -60.3, "r²SCAN": -63.5, "PBEsol": -62.3, "PBEsol on the mesh": -58.1}, "η_in_HSE06": 0.9}, {"nucleus": "²⁷Al", "count": 1, "role": "the one with the most spin in HSE06", "place_Å": "-1.95 1.13 0.85", "neighbours": "3 N at 1.92 to 1.93 Å, 1 Sb at 2.41 Å and 2 Al at 2.61 to 2.63 Å", "spin_on_each_atom": {"HSE06": 0.294, "DD-PBE0": 0.294, "r²SCAN": 0.289, "PBEsol": 0.235, "PBEsol on the mesh": 0.272}, "spin_in_its_sphere_in_HSE06": {"s": 0.035, "p": 0.068, "d": 0.023}, "isotropic_a_MHz": {"HSE06": 322, "DD-PBE0": 322, "r²SCAN": 318, "PBEsol": 272, "PBEsol on the mesh": 313}, "axial_b_MHz": {"HSE06": 29.8, "DD-PBE0": 29.8, "r²SCAN": 29.4, "PBEsol": 23.4, "PBEsol on the mesh": 27.3}, "principal_values_in_HSE06_MHz": [382, 292, 292], "axis_of_b_in_HSE06": "0.83 -0.48 -0.30", "quadrupole_coupling_eQVzz/h_MHz": {"HSE06": -6.37, "DD-PBE0": -6.38, "r²SCAN": -6.52, "PBEsol": -4.34, "PBEsol on the mesh": -5.8}, "η_in_HSE06": 0.32}, {"nucleus": "²⁷Al", "count": 2, "place_Å": "-3.01 5.35 3.15", "from_the_nearest_atom_with_the_most_spin_Å": 4.92, "neighbours": "4 N at 1.86 to 1.90 Å", "spin_on_each_atom": {"HSE06": 0.011, "DD-PBE0": 0.011, "r²SCAN": 0.011, "PBEsol": 0.012, "PBEsol on the mesh": 0.011}, "spin_in_its_sphere_in_HSE06": {"s": 0.004, "p": 0.003, "d": 0.001}, "isotropic_a_MHz": {"HSE06": 41.1, "DD-PBE0": 41.3, "r²SCAN": 43.0, "PBEsol": 48.9, "PBEsol on the mesh": 40.6}, "axial_b_MHz": {"HSE06": 1.55, "DD-PBE0": 1.56, "r²SCAN": 1.55, "PBEsol": 1.15, "PBEsol on the mesh": 1.56}, "principal_values_in_HSE06_MHz": [44.2, 39.6, 39.5], "axis_of_b_in_HSE06": "0.06 1.00 0.07", "quadrupole_coupling_eQVzz/h_MHz": {"HSE06": -2.41, "DD-PBE0": -2.41, "r²SCAN": -2.28, "PBEsol": -1.93, "PBEsol on the mesh": -2.3}, "η_in_HSE06": 0.99}, {"nucleus": "²⁷Al", "count": 1, "place_Å": "0.11 -0.06 3.05", "from_the_nearest_atom_with_the_most_spin_Å": 3.24, "neighbours": "4 N at 1.90 to 1.94 Å", "spin_on_each_atom": {"HSE06": 0.01, "DD-PBE0": 0.01, "r²SCAN": 0.01, "PBEsol": 0.012, "PBEsol on the mesh": 0.01}, "spin_in_its_sphere_in_HSE06": {"s": 0.004, "p": 0.002}, "isotropic_a_MHz": {"PBEsol": 52.2, "PBEsol on the mesh": 36.5}, "axial_b_MHz": {"HSE06": 1.15, "DD-PBE0": 1.15, "r²SCAN": 1.13, "PBEsol": 0.78, "PBEsol on the mesh": 1.14}, "principal_values_in_HSE06_MHz": [42.4, 39.0, 39.0], "axis_of_b_in_HSE06": "0.87 -0.50 0.03", "quadrupole_coupling_eQVzz/h_MHz": {"HSE06": 4.6, "DD-PBE0": 4.6, "r²SCAN": 4.42, "PBEsol": 4.1, "PBEsol on the mesh": 4.22}, "η_in_HSE06": 0.75}, {"nucleus": "¹⁴N", "count": 2, "place_Å": "-3.13 -0.11 -0.01", "from_the_nearest_atom_with_the_most_spin_Å": 1.92, "neighbours": "4 Al at 1.86 to 1.92 Å", "spin_on_each_atom": {"HSE06": 0.057, "DD-PBE0": 0.057, "r²SCAN": 0.057, "PBEsol": 0.049, "PBEsol on the mesh": 0.056}, "spin_in_its_sphere_in_HSE06": {"s": 0.012, "p": 0.027}, "isotropic_a_MHz": {"HSE06": 36.9, "DD-PBE0": 36.9, "r²SCAN": 38.1, "PBEsol": 34.9, "PBEsol on the mesh": 33.2}, "core's_part_of_a_in_HSE06_MHz": -1.41, "axial_b_MHz": {"HSE06": 2.21, "DD-PBE0": 2.21, "r²SCAN": 2.2, "PBEsol": 1.73, "PBEsol on the mesh": 2.09}, "principal_values_in_HSE06_MHz": [41.3, 34.8, 34.6], "axis_of_b_in_HSE06": "0.15 0.81 0.57", "quadrupole_coupling_eQVzz/h_MHz": {"HSE06": -1.04, "DD-PBE0": -1.04, "r²SCAN": -1.06, "PBEsol": -1.09, "PBEsol on the mesh": -0.95}, "η_in_HSE06": 0.07}, {"nucleus": "¹⁴N", "count": 1, "place_Å": "-4.64 2.68 -0.01", "from_the_nearest_atom_with_the_most_spin_Å": 3.22, "neighbours": "4 Al at 1.84 to 1.90 Å", "spin_on_each_atom": {"HSE06": 0.059, "DD-PBE0": 0.059, "r²SCAN": 0.06, "PBEsol": 0.051, "PBEsol on the mesh": 0.058}, "spin_in_its_sphere_in_HSE06": {"s": 0.01, "p": 0.025}, "isotropic_a_MHz": {"HSE06": 31.9, "DD-PBE0": 31.9, "r²SCAN": 33.9, "PBEsol": 31.9, "PBEsol on the mesh": 26.7}, "core's_part_of_a_in_HSE06_MHz": -1.38, "axial_b_MHz": {"HSE06": 2.07, "DD-PBE0": 2.07, "r²SCAN": 2.15, "PBEsol": 1.64, "PBEsol on the mesh": 2.08}, "principal_values_in_HSE06_MHz": [36.0, 29.9, 29.7], "axis_of_b_in_HSE06": "0.74 -0.43 0.52", "quadrupole_coupling_eQVzz/h_MHz": {"HSE06": -0.32, "DD-PBE0": -0.32, "r²SCAN": -0.3, "PBEsol": -0.19, "PBEsol on the mesh": -0.27}, "η_in_HSE06": 0.34}, {"nucleus": "¹⁴N", "count": 1, "place_Å": "-1.50 0.88 2.70", "from_the_nearest_atom_with_the_most_spin_Å": 1.93, "neighbours": "4 Al at 1.86 to 1.93 Å", "spin_on_each_atom": {"HSE06": 0.038, "DD-PBE0": 0.038, "r²SCAN": 0.038, "PBEsol": 0.034, "PBEsol on the mesh": 0.038}, "spin_in_its_sphere_in_HSE06": {"s": 0.008, "p": 0.017}, "isotropic_a_MHz": {"HSE06": 26.1, "DD-PBE0": 26.2, "r²SCAN": 26.7, "PBEsol": 27.2, "PBEsol on the mesh": 24.0}, "core's_part_of_a_in_HSE06_MHz": -0.77, "axial_b_MHz": {"HSE06": 1.42, "DD-PBE0": 1.42, "r²SCAN": 1.43, "PBEsol": 1.09, "PBEsol on the mesh": 1.4}, "principal_values_in_HSE06_MHz": [29.0, 24.8, 24.7], "axis_of_b_in_HSE06": "0.51 -0.29 0.81", "quadrupole_coupling_eQVzz/h_MHz": {"HSE06": -0.72, "DD-PBE0": -0.73, "r²SCAN": -0.73, "PBEsol": -0.72, "PBEsol on the mesh": -0.69}, "η_in_HSE06": 0.36}, {"nucleus": "²⁷Al", "count": 2, "place_Å": "-3.06 3.50 0.67", "from_the_nearest_atom_with_the_most_spin_Å": 2.63, "neighbours": "4 N at 1.86 to 1.93 Å and 1 Al at 2.63 Å", "spin_on_each_atom": {"HSE06": 0.106, "DD-PBE0": 0.106, "r²SCAN": 0.102, "PBEsol": 0.085, "PBEsol on the mesh": 0.101}, "spin_in_its_sphere_in_HSE06": {"s": 0.001, "p": 0.015, "d": 0.015}, "isotropic_a_MHz": {"HSE06": 8.91, "DD-PBE0": 9.65, "r²SCAN": 9.25, "PBEsol": 17.7, "PBEsol on the mesh": 16.3}, "axial_b_MHz": {"HSE06": 8.65, "DD-PBE0": 8.65, "r²SCAN": 8.43, "PBEsol": 6.89, "PBEsol on the mesh": 8.46}, "principal_values_in_HSE06_MHz": [26.2, 0.3, 0.23], "axis_of_b_in_HSE06": "-0.04 0.95 -0.31", "quadrupole_coupling_eQVzz/h_MHz": {"HSE06": 3.1, "DD-PBE0": 3.11, "r²SCAN": 3.1, "PBEsol": 2.92, "PBEsol on the mesh": 3.14}, "η_in_HSE06": 0.62}], "agreement_between_methods": {"about": "Each is against HSE06. The overlap is 1 − Σ|s − s′|/Σ(|s| + |s′|) over all atoms, and is 1 where their spins are the same. The counts and the mean are over the shells above that have a principal value of 5 MHz or more in HSE06, and the mean is of the changes' sizes, in the principal value whose axis lies nearest to that of HSE06's largest. DD-PBE0 has nearly HSE06's share of exact exchange in this host, so their agreement is little test.", "DD-PBE0": {"overlap_of_the_atoms'_spins": 1.0, "shells_with_the_same_sign_of_a": "8 of 8", "same_strongest_shell": true, "mean_change_in_the_largest_principal_value_percent": 1}, "r²SCAN": {"overlap_of_the_atoms'_spins": 0.98, "shells_with_the_same_sign_of_a": "8 of 8", "same_strongest_shell": true, "mean_change_in_the_largest_principal_value_percent": 5}, "PBEsol": {"overlap_of_the_atoms'_spins": 0.86, "shells_with_the_same_sign_of_a": "8 of 8", "same_strongest_shell": true, "mean_change_in_the_largest_principal_value_percent": 14}}, "host_crystal": {"space_group": "P6_3mc", "primitive_cell_Å": ["3.1071 0.0000 0.0000", "-1.5536 2.6908 0.0000", "0.0000 0.0000 4.9789"], "supercell_matrix": [[-4, 0, 0], [1, -2, 2], [2, 5, 0]], "nearest_image_Å": 12.4}, "run_times": ["a rough start in PBEsol or PBEsol+U, an HSE06 relaxation, and the couplings in HSE06 and then in the three other methods, and in PBEsol on a mesh, in VASP (160 atoms): 4,106 s on 16 vCPUs (AMD EPYC)."]}